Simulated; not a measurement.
{"formula": "Ca2MnWO6", "space_group": "P2_1/c", "property": "relaxed structure and formation energy", "method": {"name": "r²SCAN+U (U = 1.7 eV on Mn and 3 eV on W)", "program": "dft", "known_error": "On oxides and halides with a U in our tests, it missed measured formation enthalpies by 0.03 eV per atom and volumes by 1% on average. Its competing phases and elements may have used any of our builds. Put on one zero, their energies agreed within 0.13 meV per atom in nine of ten, but about one magnetic run in fifty ended in another state."}, "notes": ["A learned potential took the relaxation's first steps, and DFT finished it. No distortion of lower symmetry was looked for, except any that an order of spins or orbitals brings, so the crystal may be unstable against one.", "The values with spin–orbit coupling rest on a further run, with no atom moved and the spins started along c. All the others leave it out.", "The hull is built from a list of measured and predicted phases of these elements, in the same method. Most of those were relaxed by a learned potential and then loosely by DFT, which in a few left the potential's cell as it was.", "The energies of the metals with a U, and of O₂, F₂ and Cl₂, each have a shift that is fitted to measured formation enthalpies.", "A label such as O1 counts that element's sites, in the structure's order.", "The formation energy is relative to fcc Ca, Mn's fitted energy, W's fitted energy and O₂'s fitted energy.", "Its gap is called direct or indirect in the zone of the magnetic cell, which is twice as large as the crystal's primitive cell and folds its bands.", "The formation energy isn't corrected for spin–orbit coupling.", "In our tests on oxides of divalent Mn or Ni, the gap in r²SCAN with a U was mostly too narrow, by up to 1.8 eV.", "r²SCAN+U can choose the wrong magnetic order, or give one to a crystal that really has none."], "structure": {"cell": {"a": 5.446, "b": 5.668, "c": 9.487, "beta": 124.69}, "sites": [["Ca", "4e", 0.2319, 0.0572, 0.7468], ["Mn", "2a", 0, 0, 0], ["W", "2d", 0.5, 0, 0.5], ["O", "4e", 0.1656, 0.1862, 0.4521], ["O", "4e", 0.2611, 0.7186, 0.4415], ["O", "4e", 0.3673, 0.0386, 0.2651]], "relaxed_in": "r²SCAN+U (U = 1.7 eV on Mn and 3 eV on W)", "before_relaxation": {"source": "a calculated one from the Materials Project", "space_group": "P2_1/c", "cell": {"a": 5.52, "b": 5.738, "c": 9.631, "beta": 124.67}, "sites": [["Ca", "4e", 0.2321, 0.056, 0.7465], ["Mn", "2a", 0, 0, 0], ["W", "2d", 0.5, 0, 0.5], ["O", "4e", 0.164, 0.1866, 0.4514], ["O", "4e", 0.2596, 0.7176, 0.4406], ["O", "4e", 0.3682, 0.0396, 0.2649]]}}, "values": {"formation_energy_eV_per_atom": -2.788, "energy_above_hull_meV_per_atom": 0, "band_gap_eV": 2.27, "gap_is_direct": true, "least_direct_gap_eV": 2.27, "density_g_per_cm3": 5.72, "volume_Å3_per_atom": 12.04, "magnetic_order": "antiferromagnetic", "kind_of_order_is_decided_in_this_method": true, "net_moment_μB_per_formula_unit": 0.0, "band_gap_with_spin_orbit_eV": 2.18, "dimensions_of_bonding": 3, "is_polar": false, "nearest_neighbours_Å": {"W–O": 1.92, "Mn–O": 2.16, "Ca–O": 2.31}, "neighbours": {"Ca": "8 O at 2.31 to 2.81 Å [1 more O at 3.25 Å]", "Mn": "6 O (4 at 2.16 and 2 at 2.18 Å) [MnO₆ octahedron, angles 87 to 93°]", "W": "6 O (4 at 1.92 and 2 at 1.93 Å) [WO₆ octahedron]", "O1": "1 W at 1.92 Å, 1 Mn at 2.16 Å and 3 Ca (1 at 2.34, 1 at 2.62 and 1 at 2.71 Å)", "O2": "1 W at 1.93 Å, 1 Mn at 2.18 Å and 3 Ca (1 at 2.35, 1 at 2.56 and 1 at 2.81 Å)", "O3": "1 W at 1.92 Å, 1 Mn at 2.16 Å and 2 Ca at 2.31 and 2.38 Å"}, "shortest_distances_of_other_pairs_Å": {"Ca–Mn": 3.16, "Ca–W": 3.2, "Ca–Ca": 3.82, "Mn–W": 3.9}, "lowest_mixture_of_other_formulas": [{"formula": "Ca3WO6", "space_group": "R-3", "share_of_atoms": 0.5, "formation_energy_eV_per_atom": -3.064, "structure_is_from": "the Materials Project"}, {"formula": "CaWO4", "space_group": "I4_1/a", "share_of_atoms": 0.3, "formation_energy_eV_per_atom": -2.815, "structure_is_from": "the Materials Project"}, {"formula": "MnO", "space_group": "Fm-3m", "share_of_atoms": 0.2, "formation_energy_eV_per_atom": -1.97, "structure_is_from": "the Materials Project"}], "energy_above_that_mixture_meV_per_atom": -17}, "measured": ["The measured magnetic order is antiferromagnetic, by neutron diffraction, on a polycrystal (from a paper on the web site doi.org).", "A real order can be non-collinear, or repeat over a longer distance than any of the few arrangements that are calculated."], "notes_on_the_results": {"notes": ["Through its 8 O, Ca shares faces with 1 Mn and 1 W, edges with 4 Ca, 2 Mn and 2 W, and corners with 6 Ca, 1 Mn and 1 W. Through its 6 O, Mn shares faces with 2 Ca, edges with 4 Ca, and corners with 2 Ca and 6 W. Through its 6 O, W shares faces with 2 Ca, edges with 4 Ca, and corners with 2 Ca and 6 Mn.", "The Ca₃WO₆ in the mixture lies 8 meV per atom below a measured form, which is in space group P2_1/c (COD 1563081).", "Learned potentials relaxed some other structures of this formula and put them higher, and DFT didn't calculate them, so one may still be lower. The nearest is in space group R3, and is estimated to lie about 20 meV per atom higher.", "The relaxed crystal is itself among the listed phases, one from the Materials Project, and the Materials Project or the COD lists a sample in its space group.", "Occupations of the d shells' natural orbitals, out of 1 for each spin, with U = 1.7 eV on Mn and 3 eV on W: Mn, majority 1.00 × 2, 0.99, 0.98 × 2 and minority 0.10, 0.09, 0.04, 0.03 × 2; W, 0.40 × 2, 0.35, 0.34 × 2 in both spins."]}, "run_times": {"relaxation_and_ground_state": ["r²SCAN+U single point, 6 runs (20 atoms, spin-polarised): from 15 s (36 k-points, light settings) to 77 s (160 k-points) on 4 vCPUs, summing to 2.7 min.", "r²SCAN+U single point, 8 runs (spin-polarised): from 5 s (20 atoms, 36 k-points, light settings) to 35 s (40 atoms, 80 k-points) on 16 vCPUs (AMD EPYC), summing to 2.3 min.", "r²SCAN+U relaxation (20 atoms, 36 k-points, spin-polarised, 5 steps): 35 s on 4 vCPUs (Intel Xeon 6975P-C).", "r²SCAN+U single point with band energies, 3 runs (40 atoms, spin-polarised): from 18 s (18 k-points, bands at 10 k-points) to 88 s (80 k-points, bands at 61 k-points) on 16 vCPUs, summing to 2.8 min.", "r²SCAN+U+SOC single point with band energies (40 atoms, 18 k-points, bands at 10 k-points): 20 s on one H100 GPU.", "Together these used 94 vCPU-minutes and 20 s of an H100."]}}